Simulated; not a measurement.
{"formula": "MgCdS2", "space_group": "P3m1", "property": "Bader charges", "method": {"name": "r²SCAN, with Bader's analysis of the density", "program": "our DFT code", "known_error": "In our tests on over 100 crystals, our DFT code's and VASP's mean charges of an element differed by 0.01 e in the median, and by about 0.3 e at most, in perchlorates, where our DFT code's match a calculation with all the electrons."}, "notes": ["Sites are numbered by element in the order of the structure's list, and are given only where an element's atoms differ by 0.05 e or more.", "A Bader charge is not an oxidation state: in a salt it's usually smaller, and in an alloy it also counts how the atoms share the space.", "Our own script averages the atoms' charges, and gives any maximum of the density on a bond between two like atoms of a non-metal or metalloid to those atoms.", "The remaining notes are on the crystal's structure and ground state.", "The gap in r²SCAN is typically 20 to 30% too narrow, by our tests."], "caution": "The crystal's structure or ground state is in some doubt; see the notes after the results.", "values": {"mean_charges_e": {"Mg": 1.7, "Cd": 0.92, "S": -1.31}, "charges_of_unlike_sites_e": {"S1": -1.4, "S2": -1.22}, "mean_basin_volumes_Å3": {"Mg": 6.1, "Cd": 19.9, "S": 30.2}}, "structure": {"cell": {"a": 3.899, "c": 6.571}, "sites": [["Mg", "1a", 0, 0, 0], ["Cd", "1b", "1/3", "2/3", 0.4708], ["S", "1b", "1/3", "2/3", 0.8431], ["S", "1c", "2/3", "1/3", 0.2771]], "relaxed_in": "r²SCAN", "starting_structure": "a calculated one from the Alexandria database"}, "ground_state": {"method": "r²SCAN", "program": "our DFT code", "energy_above_hull_meV_per_atom": 86, "magnetic_order": "none"}, "notes_on_the_results": {"notes": ["The remaining notes are on the crystal's structure and ground state.", "Another structure of this formula, one built by analogy in space group P-4m2, lies 68 meV per atom below the crystal."]}, "run_times": {"this_property": ["Our DFT code, r²SCAN single point with Bader charges (4 atoms, 450 k-points): 8 s on 4 vCPUs (Intel Xeon)."]}}